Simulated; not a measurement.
{"formula": "Ti2CoAg", "space_group": "P4/mmm", "property": "optical response and colour of a metal", "method": {"name": "r²SCAN", "program": "dft", "known_error": "In our tests on 21 metals, its reflectance near 633 nm missed the measured one by 4 percentage points in the median, but by 19 to 28 in copper, TiN and AuAl₂, and in an earlier test by 38 in VN."}, "notes": ["The spectrum is that of independent particles, without local fields or spin–orbit coupling. The free electrons' damping isn't calculated, but taken as 0.1 eV. The transitions between bands are smeared by 0.1 eV, and their lifetimes, which would smooth peaks and dips, are left out.", "A reflectance is a flat surface's at normal incidence, and the colour is that of its mirror reflection in daylight. They and ε are means over polarisations. The film is free-standing and has that mean ε, and the sunlight is AM1.5G. The sphere is far smaller than the wavelength, and a value for a range is a mean over photon energy. The dip is the lowest clear local minimum from 390 to 750 nm, and its place is only rough.", "r²SCAN puts the filled d bands of Ag too high, so any transitions from them begin too low, in a true metal by some tenths of an eV. These are the figures of the magnetic order that is given, and can change much with that order. The plasma energy and colour can be far off if the moments are false.", "The lowest plasmon is taken as the first energy at which ε₁ rises through zero with an ε₂ under 2, or under 5 if that zero is sharp. The strongest peak of energy loss can lie far higher. Over 8 eV ε₁ often grazes zero, so the plasmon can be many eV wide, and another zero could have counted. Its energy hasn't been tested against measurement.", "The remaining notes are on the crystal's structure and ground state.", "r²SCAN puts the magnetic metals Cr, Fe and Co too low in energy beside many of their compounds, so one that has been made can seem unstable, most of all where that element is among its competing phases.", "r²SCAN can give a metal moments that are too large, or that the real one lacks, and can choose the wrong order."], "structure": {"cell": {"a": 2.904, "c": 7.222}, "sites": [["Ti", "2g", 0, 0, 0.2132], ["Co", "1c", 0.5, 0.5, 0], ["Ag", "1d", 0.5, 0.5, 0.5]], "relaxed_in": "r²SCAN", "starting_structure": "a calculated one from the Alexandria database"}, "values": {"unscreened_plasma_energy_of_free_electrons_eV": 4.25, "least_unscreened_plasma_energy_over_polarisations_eV": 3.78, "polarisation_of_plasmon_and_onset": "across c", "lowest_plasmon_eV": 12.96, "interband_onset_eV": null, "reflectance_percent": {"450 nm": 48, "550 nm": 47, "633 nm": 51, "650 nm": 52}, "permittivity_at_633_nm": {"ε1": -0.1, "ε2": 17}, "dip_in_reflectance": {"wavelength_nm": 490, "reflectance_percent": 45}, "interband_ε2": {"0.5 eV": 80, "0.75 eV": 48, "1 eV": 26, "1.25 eV": 20, "1.5 eV": 18, "2 eV": 16, "3 eV": 17, "5 eV": 8.8}, "plasmonic_quality_−ε1/ε2_at_633_nm": 0.01, "colour_CIELAB": {"L*": 74, "a*": 4, "b*": -1, "C*": 4}, "sunlight_absorbed_by_an_opaque_piece_percent": 43, "daylight_through_a_10_nm_film_percent": 29, "width_of_hyperbolic_range_eV": 0.0, "absorption_of_a_small_sphere_in_water_um2_per_um3": {"400 to 700 nm": 14, "700 to 1350 nm": 6.3}, "mean_interband_ε2_from_800_to_2500_nm": 35}, "ground_state": {"method": "r²SCAN", "program": "dft", "energy_above_hull_meV_per_atom": 117, "magnetic_order": "ferromagnetic"}, "notes_on_the_results": {"notes": ["The free electrons' plasma energy is 4.25 eV (4.5 across c and 3.8 along c). The plasmon is given for light polarised across c, where the crystal conducts best. That polarisation's ε₁ first rises through zero at 2.04 eV, but with an ε₂ of 16 that is too damped to count as a plasmon. The lowest zero that is sharp, or has little loss, is the plasmon at 12.96 eV.", "Up to 8 eV, the mean ε₂ of the transitions between bands has a local peak of 18 at 2.9 eV. For light polarised across c, the ε₂ of the transitions between bands is already over 1 at 0.3 eV, the lowest energy that is looked at, so no onset is given. A clear window, in which it stays under 1 just above the plasmon, is looked for only where the plasmon lies under 5 eV.", "At 633 nm, by axis, ε is −0.51 + 16i across c and 0.73 + 18i along c.", "The absorption of a small sphere of it in water has no strong, clear peak between 0.5 and 5 eV, but rises to 67 μm² per μm³ by 5 eV. The sphere's plasmon needs ε₁ near −3.5 and a small ε₂.", "From 1.37 eV to 2.04 eV, ε₁ is negative for one polarisation and positive for another, and that is the widest of several such stretches. But to count as hyperbolic it has to be larger in size than ε₂ in both, and no such range is 0.05 eV wide. Within that stretch it comes nearest at 1.52 eV, where ε is −2.2 + 18i across c and 2.5 + 21i along c."]}, "run_times": {"this_property": ["r²SCAN single point with independent-particle optics (4 atoms, 4,096 k-points, 67 bands, k·p interpolation between the k-points, spin-polarised): 4.6 min on 4 vCPUs (Intel Xeon)."]}}